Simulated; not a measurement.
{"formula": "ZnTe", "space_group": "F-43m", "property": "a dopant's or impurity's charge states, levels and formation energy", "of": {"defect": "S on Te's site"}, "series": ["Guests on Te's site in ZnTe (F-43m)", "S on Te's site in different crystals"], "results": {"r²SCAN+rVV10": {"method": {"name": "r²SCAN+rVV10 supercell at one k-point, searched from several starting structures in PBEsol, corrected for its size, and set against HSE06's band edges, with the energies of the states that are stable or nearly so from a larger supercell of 128 atoms", "program": "VASP 6.6.1 for the supercells and the alignment of the band edges, and our DFT code for the host's permittivities, gap in HSE06 and competing phases, with our own scripts for the search, the relaxations and the size correction", "known_error": "As it's run here, against 16 measured levels of s and p elements on a site (12 in Si or Ge), this method was 0.09 eV off on average, or 7% of the gap (34% at worst), where guessing mid-gap is 31% off. That passed our mark. It gave no value for 2 more. The tests of the method as it's run here weren't blind: the calculation, and our rules for which values count, were refined after results on those cases had been seen, though nothing was fitted to them. Formation energies were checked only for 8 interstitial 3d metals in Si, and were 0.43 eV (16%) from measured ones on average, and mostly too low.", "formation_energies": "They are VASP's, all lowered by 0.03 eV, which is our DFT code's difference from it on single points at a charge of 0, each with its own elements. That is because VASP's PAW files here are lighter."}, "values": {"host_band_gap_in_HSE06_eV": 2.32, "stable_charges": [0], "transition_levels": [], "formation_energy_with_fermi_level_at_valence_band_top_eV": {"0": 0.39, "-1": 3.24}, "formation_energy_with_fermi_level_in_mid_gap_eV": 0.39, "growth_for_these_energies": {"favours_the_defect": "most", "chemical_potentials_from_elements_at_0_K_eV": {"S": -0.88, "Te": 0.0}, "in_equilibrium_with": ["solid ZnS from the Materials Project"]}}, "bader_charges": {"method": "Bader's partition of r²SCAN+rVV10's density in our DFT code, on VASP's structures and spins, in units of e. They are usually much smaller than formal charges.", "by_the_cell's_charge": {"0": {"guest": -0.96, "atom_that_it_replaces": -0.6, "nearest_neighbours": [{"element": "Zn", "count": 4, "mean_charge": 0.71, "in_the_perfect_crystal": 0.6}]}}}, "second_code": {"method": "Our DFT code repeated the stable states in r²SCAN+rVV10 as single points on VASP's structures and spins, with its own PAW files and its own energies of the elements. It then searched each for a lower electronic state, with the spin free and the atoms held. The structures, the band edges, any change in a larger supercell and any hydrogen-like estimate are taken from the first calculation, so those aren't checked.", "formation_energy_from_the_elements_in_mid_gap": {"VASP_eV": -0.46, "dft_eV": -0.49, "difference_as_percent": -5.4}, "search_by_charge": {"0": "It found no state more than 0.05 eV lower."}}}, "HSE06": {"method": {"name": "HSE06 supercell at one k-point, with the atoms relaxed from where r²SCAN+rVV10 left them after a search in PBEsol, and corrected for its size, with r²SCAN+rVV10's changes of energy in a larger supercell of 128 atoms", "program": "Our DFT code, after the semilocal runs in VASP 6.6.1, with our own scripts for the search, the relaxations and the size correction", "known_error": "As it's run here, against 18 measured levels of s and p elements on a site (13 in Si or Ge), this method was 0.08 eV off on average, or 9% of the gap (36% at worst), and mostly too high, where guessing mid-gap is 32% off. That passed our mark. The tests of the method as it's run here weren't blind: the calculation, and our rules for which values count, were refined after results on those cases had been seen, though nothing was fitted to them."}, "values": {"host_band_gap_eV": 2.32, "stable_charges": [0], "transition_levels": []}, "second_code": {"method": "For a random sample, VASP repeated this study in HSE06 with its own PAW files, from the same structures of r²SCAN's, which it relaxed. It shares the host's gap, the step from the supercell's k-point to the valence-band top, the permittivity and r²SCAN's changes in a larger supercell. It tried only the spins that r²SCAN had, and made no search for a lower state.", "formation_energy_from_the_elements_in_mid_gap": {"dft_eV": -0.52, "VASP_eV": -0.46, "difference_as_percent": 12.2}, "result": "Neither code has a settled deep level."}}, "DD-RSH-CAM": {"method": {"name": "DD-RSH-CAM supercell at one k-point, with the atoms relaxed from where r²SCAN+rVV10 left them after a search in PBEsol, and corrected for its size, with r²SCAN+rVV10's changes of energy in a larger supercell of 128 atoms", "program": "Our DFT code, after the semilocal runs in VASP 6.6.1, with our own scripts for the search, the relaxations and the size correction", "known_error": "As it's run here, against 16 measured levels of s and p elements on a site (13 in Si or Ge), this method was 0.10 eV off on average, or 10% of the gap (42% at worst), and mostly too high, where guessing mid-gap is 31% off. That passed our mark. It gave no value for 2 more. The tests of the method as it's run here weren't blind: the calculation, and our rules for which values count, were refined after results on those cases had been seen, though nothing was fitted to them."}, "values": {"host_band_gap_eV": 2.81, "stable_charges": [0], "transition_levels": []}, "second_code": {"method": "For a random sample, VASP repeated this study in DD-RSH-CAM with its own PAW files, from the same structures of r²SCAN's, which it relaxed. It shares the host's gap, the step from the supercell's k-point to the valence-band top, the permittivity and r²SCAN's changes in a larger supercell. It tried only the spins that r²SCAN had, and made no search for a lower state."}}}, "agreement": "The functionals r²SCAN+rVV10, HSE06 and DD-RSH-CAM agree that this defect stays neutral, with no donor or acceptor level. These results aren't independent: the hybrids start from r²SCAN+rVV10's structures and spins, or from each other's, and try no other charge, and r²SCAN+rVV10 takes HSE06's band edges.", "formation_energy_from_the_elements_in_mid_gap": {"about": "The guest comes from its element at 0 K, and any atom that it replaces returns to its own, so no compound limits their chemical potentials. The Fermi level is in the middle of HSE06's gap, and each method has its own lowest charge there. The elements have r²SCAN's structures and magnetic orders in each method, but for weak moments and moves worth under 0.05 eV, and any change that r²SCAN found in a larger supercell is added in each. Unless it's noted otherwise, the r²SCAN and rev-vdW-DF2 values are VASP's, shifted by our DFT code's difference from it on single points in r²SCAN. The HSE06 value comes from the same code and supercells as its levels, with no dispersion forces. The rev-vdW-DF2 value comes from single points in VASP on r²SCAN's structures and spins, at each charge within 0.5 eV of the lowest in r²SCAN. HSE06's and rev-vdW-DF2's formation energies haven't been checked against measurements.", "r²SCAN+rVV10": {"program": "VASP, shifted towards our DFT code", "charge": 0, "energy_eV": -0.49}, "HSE06": {"program": "our DFT code", "charge": 0, "energy_eV": -0.52, "by_charge_with_fermi_level_at_valence_band_top_eV": {"0": -0.52}}, "rev-vdW-DF2": {"program": "VASP, shifted towards our DFT code", "charge": 0, "energy_eV": -0.65}, "agreement": {"on_the_sign": "they agree", "spread_eV": 0.16, "spread_as_percent_of_the_mean_size": 29}}, "explaining_quantities": {"about": "These are for the first supercell, and the charges that came out stable, except those whose energy is only an estimate. Each functional relaxes from the last one's structure, and stops once it's predicted to gain under 8 meV more (16 in r²SCAN, after its first step), so distances may be a few hundredths of an Å off its own minimum, or still the last one's. One k-point can split bonds that should be equal, by as much as 6% for a soft centre in a narrow gap, and so a splitting of that size doesn't show a real distortion. A guest's move off its site may be false too. Orbitals are Kohn–Sham ones at the supercell's one k-point, which misses the band edges, and count from that functional's own valence-band top with no correction for the cell's charge, so they aren't transition levels. The nearest atoms needn't all be bonded.", "host_band_edges_on_r²SCAN+rVV10's_structure_with_the_mean_potentials_aligned": {"r²SCAN+rVV10": {"valence_band_top_eV": 0.0, "conduction_band_bottom_eV": 1.84}, "HSE06": {"valence_band_top_eV": -0.28, "conduction_band_bottom_eV": 2.05}}, "host_static_permittivity_in_r²SCAN_principal_values": [10.3, 10.3, 10.3], "r²SCAN+rVV10": {"moments_and_shares": "within VASP's atomic spheres", "nearest_atoms_of_the_replaced_atom_Å": {"Zn": [2.63, 2.63, 2.64, 2.64]}, "by_charge": {"0": {"no_atom_moved_in_this_functional": true, "nearest_atoms_Å": {"Zn": [2.4, 2.41, 2.42, 2.43]}, "guest_off_its_site_Å": 0.0, "largest_move_of_a_host_atom_Å": 0.22, "the_cell's_moment_μB": 0, "highest_filled_orbital": {"eV": -0.11, "percent_on_the_guest": 1}, "lowest_empty_orbital": {"eV": 2.27, "percent_on_the_guest": 9}}}}, "HSE06": {"moments_and_shares": "Hirshfeld's and Voronoi's, in our DFT code", "nearest_atoms_of_the_replaced_atom_Å": {"Zn": [2.63, 2.63, 2.64, 2.64]}, "by_charge": {"0": {"no_atom_moved_in_this_functional": true, "nearest_atoms_Å": {"Zn": [2.4, 2.41, 2.42, 2.43]}, "guest_off_its_site_Å": 0.0, "largest_move_of_a_host_atom_Å": 0.22, "the_cell's_moment_μB": 0, "highest_filled_orbital": {"eV": -0.15, "percent_on_the_guest": 1}, "lowest_empty_orbital": {"eV": 2.83, "percent_on_the_guest": 8}}}}, "DD-RSH-CAM": {"moments_and_shares": "Hirshfeld's and Voronoi's, in our DFT code", "nearest_atoms_of_the_replaced_atom_Å": {"Zn": [2.63, 2.63, 2.64, 2.64]}, "by_charge": {"0": {"no_atom_moved_in_this_functional": true, "nearest_atoms_Å": {"Zn": [2.4, 2.41, 2.42, 2.43]}, "guest_off_its_site_Å": 0.0, "largest_move_of_a_host_atom_Å": 0.22, "the_cell's_moment_μB": 0, "highest_filled_orbital": {"eV": -0.14, "percent_on_the_guest": 1}, "lowest_empty_orbital": {"eV": 3.23, "percent_on_the_guest": 8}}}}}, "structure": {"host": {"relaxed_in": "r²SCAN+rVV10", "relaxed_by": "our DFT code", "cell": {"a": 6.081}, "sites": [["Zn", "4a", 0, 0, 0], ["Te", "4c", 0.25, 0.25, 0.25]], "starting_structure": "a measured one from the Crystallography Open Database"}, "defect_in_r²SCAN+rVV10": {"supercell_vectors_Å": [[9.122, 0.0, -9.122], [0.0, 9.122, -9.122], [9.122, 9.122, 0.0]], "the_16_nearest_atoms_from_the_guest_by_charge_Å": {"0": [["Zn", -1.39, -1.38, -1.39], ["Zn", 1.39, -1.38, 1.39], ["Zn", 1.39, 1.41, -1.39], ["Zn", -1.4, 1.41, 1.4], ["Te", 3.01, -3.0, 0.0], ["Te", -3.01, -3.0, -0.01], ["Te", 0.01, -3.0, 3.01], ["Te", 3.01, 0.01, -3.01], ["Te", -0.01, -3.0, -3.01], ["Te", 3.01, 0.0, 3.01], ["Te", -3.01, 0.01, 3.01], ["Te", -3.01, -0.01, -3.01], ["Te", 3.01, 3.01, -0.01], ["Te", 0.01, 3.01, -3.01], ["Te", -0.01, 3.01, 3.01], ["Te", -3.01, 3.01, 0.01]]}}}, "notes": {"on all the methods": ["Charges from +2 to −2 were calculated, in a supercell of 54 atoms whose images lie 12.9 Å apart. There, at one mean-value k-point, away from Γ, VASP relaxed 21 defect structures with PBEsol, and then, with r²SCAN+rVV10, the best at each charge that the defect held. A relaxation stops, often at its first step in the second functional, once it is predicted to gain under 4 meV more in the first or 8 meV in the second (16 after its first step), and that gain is counted. One that runs out of steps may have up to 50 meV left. The size correction (after Kumagai and Oba) uses a static permittivity of 10.3. Of the structures in PBEsol, 4 began from random distortions, at a charge of 0. Where PBEsol left other forms near the best there, the lowest few were relaxed in r²SCAN+rVV10 too. That stage found no clearly lower state that is counted.", "At a charge of 0, it has 4 Zn at 2.40 to 2.43 Å, where Te had 4 Zn at 2.63 Å.", "An electron that might trap itself beside it wasn't sought.", "Only the nearest neighbours are listed, so longer bonds may be left out.", "Every value leaves out spin–orbit coupling, which in r²SCAN+rVV10 narrows the host's gap by 0.27 eV (15%).", "The host was relaxed with its symmetry kept. On a coarser k-mesh that both codes took, VASP's gap with the supercell's PAW files differs from our DFT code's in HSE06 by −0.140 eV (−6.0%), and in DD-RSH-CAM by −0.109 eV (−3.9%). The conduction-band bottom is set by our DFT code's gap, so depths below it from VASP's cells would change by as much against VASP's own.", "DD-RSH-CAM's share of exact exchange comes from the electronic permittivity in r²SCAN, and wasn't made self-consistent. Fitted to the screening in the random-phase approximation on r²SCAN's bands, its inverse range is 1.19 Å⁻¹.", "The search can still miss a lower structure. In 91 settled defects of a random sample, twelve further random starting structures at each charge that they held lowered the least energy at some Fermi level by over 0.1 eV in 11, in r²SCAN's first supercell. The median of those falls was 0.4 eV (17% of the gap), and the largest 1.9 eV. Counting unstable charges too, 27 of 424 states fell by over 0.1 eV. This record's values include no such further random structures.", "To scale any error here, 0.1 eV is 4.3% of this crystal's gap in HSE06. The tests and other runs of ours that the methods' notes cite mostly used earlier builds of the programs."], "on r²SCAN+rVV10": ["Aligned by the mean electrostatic potential, HSE06's valence-band top lies 0.28 eV below r²SCAN+rVV10's, and its conduction-band bottom 0.21 eV above r²SCAN+rVV10's, whose gap is 1.84 eV with the supercell's settings. Unless it is said below, a deep level stays put while those edges move, so its depth changes by that edge's shift.", "With r²SCAN+rVV10, VASP also relaxed the states that are stable or nearly so in a larger supercell, of 128 atoms whose images lie 17.2 Å apart, and corrected them likewise. That changed their energies by −0.05 eV at 0. The results include those changes, while the structures are the first cell's. Any other charge takes the change of the nearest one that was repeated. Counting from the valence-band top, the first cell alone gave no level in the gap.", "The defect is neutral at every Fermi level, with no level in the gap.", "With the Fermi level at the valence-band top, the formation energy is 2.38 eV at a charge of +2 and 6.44 eV at −2. By these runs those charges are never stable, and in a larger cell the defect may not keep them.", "At a charge of −1, where it isn't stable, the last carriers may be the band's own, which only so small a cell holds near the defect.", "The chemical potentials rest on energies at 0 K in r²SCAN+rVV10, by our DFT code, of the elements, the host and any competing phases, each relaxed within its symmetry and searched for lower magnetic states in small cells. Those phases were picked from lists of known and predicted crystals by earlier calculations and learned potentials' estimates, so one may have been missed. Unmeasured cells that seem to be only the host with a little of the guest weren't counted.", "The formation energy depends only on the difference between the two chemical potentials, and other pairs may give the same."], "on HSE06": ["Our DFT code then relaxed the perfect cell and four of the defect's structures in HSE06, on the same lattice but without dispersion forces. The perfect cell's atoms hardly moved. The valence-band top is the perfect cell's highest level, moved by HSE06's step from its k-point to the true top, and the gap of 2.3 eV is HSE06's by our DFT code.", "At each structure's end our DFT code searched for a lower electronic state, with the net spin free. The atoms were held in that search, so it can miss a state that is lower only once they have moved. For the states that count it found none more than 0.03 eV lower.", "With r²SCAN+rVV10, VASP also relaxed the states that are stable or nearly so in a larger supercell, of 128 atoms whose images lie 17.2 Å apart, and corrected them likewise. That changed their energies by −0.05 eV at 0. HSE06 wasn't run in that cell, and its energies at those charges are given the same changes. Any other charge takes the change of the nearest one that was repeated.", "The defect is neutral at every Fermi level, with no level found in the gap. No positive state was found to be stable in the gap. No negative state was found to be stable in the gap (though the crossing (0/−1) lies only 0.49 eV inside the conduction band).", "Counting from the valence-band top, the study from r²SCAN+rVV10's energies, in the same gap, has no level in the gap.", "The defect's own relaxation in HSE06 gained 0.02 eV at +2, 0.00 eV at 0, 0.00 eV at −1 and 0.00 eV at −2."], "on DD-RSH-CAM": ["Our DFT code then relaxed the perfect cell and four of the defect's structures in DD-RSH-CAM, on the same lattice but without dispersion forces. The perfect cell's atoms hardly moved. The valence-band top is the perfect cell's highest level, moved by DD-RSH-CAM's step from its k-point to the true top, and the gap of 2.8 eV is DD-RSH-CAM's by our DFT code. DD-RSH-CAM's share of exact exchange falls from 100% at short range to 13% at long range, which is the inverse of the crystal's electronic permittivity, and is half way between at 0.4 Å.", "At each structure's end our DFT code searched for a lower electronic state, with the net spin free. The atoms were held in that search, so it can miss a state that is lower only once they have moved. For the states that count it found none more than 0.03 eV lower.", "With r²SCAN+rVV10, VASP also relaxed the states that are stable or nearly so in a larger supercell, of 128 atoms whose images lie 17.2 Å apart, and corrected them likewise. That changed their energies by −0.05 eV at 0. DD-RSH-CAM wasn't run in that cell, and its energies at those charges are given the same changes. Any other charge takes the change of the nearest one that was repeated.", "The defect is neutral at every Fermi level, with no level found in the gap. No positive state was found to be stable in the gap. No negative state was found to be stable in the gap (though the crossing (0/−1) lies only 0.28 eV inside the conduction band).", "Counting from the valence-band top, the study from r²SCAN+rVV10's energies, in HSE06's gap of 2.3 eV, has no level in the gap.", "The defect's own relaxation in DD-RSH-CAM gained 0.04 eV at +2, 0.00 eV at 0, 0.01 eV at −1 and 0.01 eV at −2."]}, "run_times": ["HSE06 single point, with a search for lower states, in our DFT code (54 atoms): 269 s on 8 vCPUs (AMD EPYC).", "HSE06 relaxation, with a search for lower states, in our DFT code, 5 runs (54 atoms): 138 to 583 s each on 8 vCPUs (AMD EPYC).", "HSE06 band edges of the host in our DFT code (2 atoms): 6 s on 16 vCPUs (AMD EPYC).", "DD-RSH-CAM single point, with a search for lower states, in our DFT code (54 atoms): 371 s on 8 vCPUs (AMD EPYC).", "DD-RSH-CAM relaxation, with a search for lower states, in our DFT code, 5 runs (54 atoms): 108 to 989 s each on 8 vCPUs (AMD EPYC).", "DD-RSH-CAM band edges of the host in our DFT code (2 atoms): 7 s on 16 vCPUs (AMD EPYC).", "HSE06 single point of a reference in our DFT code, 2 runs (3 to 32 atoms): 22 to 44 s each on 8 vCPUs (AMD EPYC).", "r²SCAN+rVV10 single point, with a search for lower states, in our DFT code, 2 runs (54 atoms): 56 to 71 s each on 8 vCPUs (AMD EPYC, Intel Xeon).", "r²SCAN+rVV10 single point of a reference in our DFT code, 2 runs (3 to 32 atoms): 8 to 9 s each on 8 vCPUs (Intel Xeon)."]}